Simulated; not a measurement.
{"formula": "Ni2ZrSn", "space_group": "Fm-3m", "property": "sound speeds, the Debye temperature, and rough estimates of the thermal conductivity", "method": {"name": "Christoffel's equation for sound, starting from the crystal as relaxed in PBEsol", "program": "dft", "run_in": "PBEsol", "by_quantity": ["Debye temperature, longitudinal speed of sound, transverse speed of sound: PBEsol, from the elastic constants"], "in_general": "The elastic constants, from strained cells in the ground state's own method, give the speeds and the Debye temperature. Cahill's model gives the conductivity of a glass, and Slack's formula a rough one for the crystal, with no scattering calculated and the anharmonicity guessed from Poisson's ratio. In our test on 51 measured crystals, with r²SCAN's elastic constants, Slack's was typically off by a factor of 2.6, either way. The ground state's own program gives the stresses. Our own scripts fit the elastic constants to them, and apply the published formulas."}, "structure": {"cell": {"a": 6.228}, "sites": [["Ni", "8c", 0.25, 0.25, 0.25], ["Zr", "4a", 0, 0, 0], ["Sn", "4b", 0.5, 0.5, 0.5]], "relaxed_in": "PBEsol", "starting_structure": "a measured one from the Crystallography Open Database"}, "values": {"longitudinal_sound_speed_of_a_polycrystal_in_km/s": 5.12, "shear_sound_speed_of_a_polycrystal_in_km/s": 2.41, "Debye_mean_of_the_sound_speeds_in_km/s": 2.68, "highest_sound_speed_in_any_direction_in_km/s": 5.47, "lowest_sound_speed_in_any_direction_in_km/s": 1.79, "acoustic_impedance_of_a_polycrystal_in_MRayl": 46.1, "Debye_temperature_from_the_elastic_constants_in_K": 322, "least_lattice_thermal_conductivity_at_300_K_by_Cahill's_model_in_W/(m_K)": 0.82, "lattice_thermal_conductivity_at_300_K_by_Slack's_formula_in_W/(m_K)": null}, "notes_on_the_results": {"notes": ["Sound, from the elastic constants by the DFT code's PBEsol: in a polycrystal 5.12 km/s lengthwise and 2.41 in shear, from a bulk modulus of 166 GPa, a shear modulus of 52.3 GPa and a density of 9.00 g/cm³. Its acoustic impedance is 46.1 MRayl.", "The three waves' speeds in km/s are 4.77, 2.94 and 2.94 along a. Over all directions they range from 1.79 to 5.47.", "Debye temperature: 322 K, from a mean speed of 2.68 km/s, which is over the single crystal's directions and weights the slowest waves most.", "Cahill's model gives 0.82 W/(m K) at 300 K for the conductivity that its lattice would have as a glass, which is roughly the least that it could have.", "In PBEsol it is a metal, whose electrons carry and scatter heat, so Slack's estimate is left out."]}, "run_times": {"this_calculation": ["PBEsol relaxation in a fixed cell for the elastic constants, 2 runs (4 atoms, 17×17×17 k-mesh, 3 steps): 12 to 20 s each on 16 vCPUs (AMD EPYC)."]}}